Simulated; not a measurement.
{"formula": "CsF", "space_group": "Fm-3m", "property": "surface energy and band edges", "of": {"face": "(1 1 0)", "termination": "half a plane of CsF, with CsF at 2.13 Å beneath it as cut"}, "method": {"name": "r²SCAN on a slab, with HSE06 for the band edges that are marked so", "program": "dft", "known_error": "In our tests on ten faces, ionisation energies were on average 0.4 eV off in HSE06 and 0.8 in r²SCAN, and up to 1.1 and 1.7 too low (MgO), and seven faces' affinities 0.3 and 0.4 eV off on average, and up to 0.9 and 1.2; the surface energy is untested."}, "notes": ["The band edges are the crystal's own, and leave out the face's states in the gap.", "The cut leaves half of one plane on each side, and a face that ends in a whole plane can have very different values.", "The cut breaks 15.7 Cs–F (3.01 Å) bonds per nm², for the two new faces together.", "The slab is bare and stoichiometric. A learned potential (PET-OMat) chose its cut and starting positions, from which r²SCAN relaxed it, with its middle held. A reconstruction may have been missed.", "The remaining notes are on the crystal's structure and ground state.", "The gap of a halide in r²SCAN is typically 25 to 35% too narrow, by our tests."], "caution": "Some of these results are doubtful; see the notes after them.", "structure": {"cell": {"a": 6.012}, "sites": [["Cs", "4a", 0, 0, 0], ["F", "4b", 0.5, 0.5, 0.5]], "relaxed_in": "r²SCAN", "starting_structure": "a measured one from the Crystallography Open Database", "slab": {"atoms": 40, "thickness_A": 21.3, "surface_cell": {"a": 6.01, "b": 8.5, "gamma": 90.0}}}, "values": {"surface_energy_J_per_m2": 0.23, "ionisation_energy_eV": 5.79, "electron_affinity_eV": -0.35, "ionisation_energy_hse06_eV": 6.77, "electron_affinity_hse06_eV": -0.49, "filled_surface_states_above_valence_top_eV": 0.12, "tensile_surface_stress_averaged_over_directions_N_per_m": 0.2, "outer_atoms_move_out_from_slab_middle_A": {"Cs": -0.12, "F": -0.26}}, "ground_state": {"method": "r²SCAN", "program": "dft", "energy_above_hull_meV_per_atom": 0, "magnetic_order": "none"}, "notes_on_the_results": {"notes": ["The slab's lowest empty level lies 0.7 eV below the crystal's conduction band. It isn't counted as a state of the face, since it is bound by under 0.7 eV, if at all, and so probably spreads into the vacuum.", "The gap is wider than any in our tests, so the band edges may be off by more than in those.", "Another cut of this face gives 0.3 J/m²."]}, "run_times": {"this_property": ["The learned potential PET-OMat, first guess at the structure, which DFT may not use (2 atoms): 9 s on 4 vCPUs (AMD EPYC).", "The learned potential PET-OMat, screening and relaxations of candidate slabs, 3 runs (at most 128 atoms): from 29 s (1 face) to 92 s (8 faces) on 16 vCPUs (AMD EPYC), summing to 2.6 min.", "r²SCAN relaxation in a fixed cell, 3 runs (cell with vacuum): from 11 s (14 atoms, 16 k-points, 2 steps) to 16 s (14 atoms, 12 k-points, 3 steps) on 4 vCPUs (AMD EPYC), summing to 39 s.", "r²SCAN relaxation in a fixed cell, 7 runs (cell with vacuum): from 12 s (20 atoms, 12 k-points, 4 steps) to 46 s (64 atoms, 6 k-points, 4 steps) on 16 vCPUs (AMD EPYC), summing to 2.5 min.", "r²SCAN single point, 14 runs: from 5 s (2 atoms, 200 k-points) to 30 s (48 atoms, 2 k-points, cell with vacuum) on 4 vCPUs (AMD EPYC), summing to 3.0 min.", "r²SCAN single point, 6 runs (cell with vacuum): from 12 s (24 atoms, 16 k-points) to 37 s (64 atoms, 8 k-points) on 16 vCPUs (AMD EPYC), summing to 2.1 min.", "r²SCAN single point with band energies, 2 runs: 4 s (2 atoms, 5×5×5 k-mesh, bands at 1 k-point) and 21 s (14 atoms, 25 k-points, bands at 23 k-points, cell with vacuum) on 4 vCPUs (AMD EPYC).", "r²SCAN single point with band energies, 4 runs (cell with vacuum): from 19 s (20 atoms, 20 k-points, bands at 26 k-points) to 76 s (64 atoms, 8 k-points, bands at 14 k-points) on 16 vCPUs (AMD EPYC), summing to 2.5 min.", "HSE06 single point with band energies (2 atoms, 5×5×5 k-mesh, bands at 1 k-point): 6 s on 16 vCPUs (AMD EPYC).", "HSE06 single point, 5 runs (cell with vacuum): from 9 s (10 atoms, 9 k-points) to 40 s (48 atoms, 2 k-points) on 16 vCPUs (AMD EPYC), summing to 1.8 min.", "Together these used 3.4 vCPU-hours.", "These runs were for 5 cuts of its faces together."]}}